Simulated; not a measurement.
{"property": "core-level binding energies and their shifts (XPS)", "surface": "hydroxylated anatase TiO₂(001), with 4.7 terminal OH per nm²", "species": "Hacac (acetylacetone (enol)), adsorbed whole. 1 of its O is bonded to 1 Ti of the surface. It donates 1 hydrogen bond and accepts 1 hydrogen bond.", "structure_from": "r²SCAN+rVV10 in our DFT code relaxed it, after a search with a learned potential. It's the lowest structure found in which the adsorbate stays whole, and its reactions, which may lead lower, weren't searched for. In that functional it lies at -1.05 eV from the clean slab and the free adsorbate.", "series": ["Core levels after adsorption of the β-diketones on hydroxylated anatase TiO₂(001), with 4.7 terminal OH per nm², changing the end groups", "Core levels after adsorption of Hacac on hydroxylated crystalline oxides, changing the oxide", "Core levels after adsorption of Hacac on anatase TiO₂(001), changing how the surface is ended"], "slab": "The slab was cut from the bulk crystal, with 4 trilayers, of which the lowest 2 are held. Split water has opened every third row of its Ti–O–Ti bridges, at places that were sought with the learned potential PET-MAD and ranked in r²SCAN+rVV10. Its back has the same ending, which is held too. Here its cell has 20 H, 80 O, 36 Ti and 5 C in all, on 1.28 nm², which makes 0.78 of the added species per nm². The spacing of the opened rows is this cell's, and the slab leaves out the real clean face's reconstruction. One OH in six gives no hydrogen bond.", "definition": "A binding energy is the energy that takes one electron out of that atom's core shell, with the other electrons relaxed and the nuclei held, as in the main line of an X-ray photoelectron spectrum (XPS). It counts from the clean face's vacuum level, with the substrate's own lines held where they are on the clean face, as spectra are aligned in practice. A measured spectrum counts from the sample's Fermi level, and so lies several eV lower, so it's the distances between the lines here, the substrate's included, that compare with one. A shift is this line less the other, so that a positive one is a higher binding energy. Its initial-state part is the change in the depth of the shell's Kohn–Sham level without a hole, and its final-state part is the rest, which is negative where the hole is better screened. Satellites, multiplets and vibrations are left out.", "method": "Plane-wave PAW DFT in VASP 6.6.1, in r²SCAN, HSE06 and PBEsol, all on that one structure, with a cutoff of 450 eV, real-space projectors, Gaussian smearing of 0.05 eV, a shifted 2×2 mesh, and the Coulomb kernel cut off across the vacuum. The PAW files are H, O, Ti_sv and C. Each energy is the difference of two self-consistent total energies, with and without the hole (ΔSCF). The hole is spherical and has no spin, and the rest of the core is frozen. The runs have no spin. The electron leaves the slab. Our own classical correction turns the thin slab, with a hole in every cell, into a thick solid with one hole. It treats the hole as a charge in a layered dielectric (after Komsa and Pasquarello, Phys. Rev. Lett. 110, 095505, 2013), whose permittivity is the slab's own answer to a field in r²SCAN. With a hole the bands' fillings are held, with few or no empty bands, so VASP's warnings of too few bands and of their order are expected. The energy is minimised until a step gains under 3 meV, or for at most 16 steps (twice, if those still gain over 30), in PBEsol from the ground state's orbitals, and then in each other functional from the last one's. That aims at the state which grows out of the ground state, though where the hole pulls an empty level down, electrons can drift into it. HSE06 took one point of that mesh, plus r²SCAN's change from there to the whole mesh. Charges are Bader's, from critic2, and count the hole's own. They're only a rough guide to a shift, since a hole makes its atom's basin swell, and the border between two atoms of one element moves easily. So a species' gain of Bader electrons overstates what the hole draws from the slab, most of all where its atom is bonded to the surface. A bond here is a distance within about 0.4 Å of the sum of two covalent radii.", "scale": "The calculation gives only differences, so each functional is made to match one measured line of each element, which no shift depends on: O 1s at 539.9 eV in H2O gas (as given by Ozaki et al., 2016); C 1s at 290.84 eV in CH4 gas (as given by Wang and Chong, 2025); Ti 2p3/2 at 453.8 eV from the Fermi level in titanium (as given by the X-Ray Data Booklet), with HSE06 made to match r²SCAN on TiCl4 gas instead. ", "known_errors": "Our lab check was on OH, water and small molecules on oxides, half of them on TiO₂. r²SCAN missed 14 measured shifts between two lines of one element in one sample by 0.30 eV on average, or 11% of their mean size (HSE06 by 0.31 eV and PBEsol by 0.29 eV), and by 1.1 at most, and had the right sign in 14 of the 14 of 0.2 eV or more. It missed 4 distances between lines of unlike elements by 0.34 eV on average, or 0.16% (HSE06 by 0.26 eV and PBEsol by 0.53 eV), and by 0.5 at most. That met our own marks. A transition metal's own line in a compound is less sure: r²SCAN missed 6 measured shifts of Ti, Cr, Fe and Co between gases by 0.45 eV on average, or 18% (HSE06 by 0.30 eV). The scale of Ti is set in a metallic crystal, and carries over to other materials less well. On such scales r²SCAN's binding energies of gases were off from measurements by -0.1 to +0.1 eV for Sn, -1.2 to -0.3 eV for Ti, -1.1 to -0.3 eV for Cr, +0.3 to +0.4 eV for Fe and +0.2 to +0.9 eV for Co (at most 0.3%), and no other element was tested. A distance between such a line and another element's has that error too, and shifts between like compounds should be surer. On the molecules by which we chose the PAW files, r²SCAN's shifts differed on average from those of all-electron PySCF, whose whole core relaxes, by 0.03 eV for O (2%; 8 molecules; 0.05 eV in the final-state part alone), 0.05 eV for C (1%; 10 molecules; 0.03 eV in the final-state part alone) and 0.09 eV for Ti (3%; 3 molecules; 0.10 eV in the final-state part alone). In tests on a few insulators and semiconductors, a line moved by 0.03 eV on average and 0.16 at most with the holes twice as far apart, at the same coverage (21 holes, in PBEsol); by 0.03 eV on average and 0.10 at most with a thicker slab (9 holes, in PBEsol); by 0.01 eV on average and 0.08 at most with a finer k-mesh (15 holes, in PBEsol); by 0.03 eV on average and 0.13 at most with a cutoff of 600 eV and exact projectors (9 holes, in r²SCAN). Between our thin slabs of one compound, the distance of the substrate's own lines from each other varies by up to about 0.4 eV (0.7 in SrTiO₃). No shift of a surface species from a free molecule was checked against measurements, and such a one also has the error of the face's vacuum level. The lines are for this coverage, and include the field of the species in the other cells. In three PBEsol tests outside metals, a quarter of the coverage moved a line by 0.14 to 0.37 eV, or 14 to 27% of the species' change to the vacuum level. A line also depends on its structure: bonds 0.02 Å shorter moved one molecule's Hf 4f by 0.22 eV.", "substrate": {"about": "Its own lines are of a hole on one atom near the clean slab's middle, which is only 5 Å under its outermost atoms, moved by their initial-state shifts to the mean of that element's atoms there.", "binding_energy_eV": {"Ti 2p3/2": {"r²SCAN": 463.5, "HSE06": 463.84, "PBEsol": 463.03}, "O 1s": {"r²SCAN": 535.65, "HSE06": 535.76, "PBEsol": 535.69}}, "standard_deviation_of_those_atoms'_levels_in_r²SCAN_eV": {"Ti": 0.06, "O": 0.12}, "electronic_permittivity_in_the_slab's_middle_in_r²SCAN": 5.7, "change_of_the_vacuum_level_from_the_clean_face's_in_r²SCAN_eV": -0.96}, "lines": [{"line": "O 1s", "atom": "O1", "which_is": "O in Hacac, bonded to C, and to Ti of the surface", "atoms_like_it_with_itself": 1, "bond_lengths_ang": {"C": [1.28], "surface Ti": [2.22]}, "hydrogen_bonds": ["accepted from O, 1.54 Å from the H"], "height_over_the_clean_face's_outermost_heavy_atom_ang": 0.5, "binding_energy_eV": {"r²SCAN": 537.58, "HSE06": 537.6, "PBEsol": 537.61}, "shifts": [{"from": "the substrate's own line", "eV": {"r²SCAN": 1.93, "HSE06": 1.85, "PBEsol": 1.92}, "initial-state_part_in_r²SCAN_eV": 0.66, "final-state_part_in_r²SCAN_eV": 1.27}, {"from": "free Hacac's O bonded to C", "eV": {"r²SCAN": 0.37, "HSE06": 0.42, "PBEsol": 0.28}, "initial-state_part_in_r²SCAN_eV": 1.77, "final-state_part_in_r²SCAN_eV": -1.4}], "in_r²SCAN": {"bader_charge_without_and_with_the_hole_e": [-1.23, -0.75], "species'_gain_of_bader_electrons_with_the_hole": 0.14, "correction_for_the_hole's_images_already_included_eV": 2.77}}, {"line": "C 1s", "atom": "C2", "which_is": "C in Hacac, bonded to O and 2 C", "atoms_like_it_with_itself": 2, "bond_lengths_ang": {"O": [1.28], "C": [1.41, 1.49]}, "height_over_the_clean_face's_outermost_heavy_atom_ang": 1.4, "doubt": "Its energy was slow to settle, probably as electrons drifted into a level that the hole pulls down. So every functional's value may include some or all of that transfer, and a measured line may be split, or lie higher. ", "binding_energy_eV": {"r²SCAN": 293.02, "HSE06": 293.31, "PBEsol": 292.9}, "shifts": [{"from": "free Hacac's C bonded to O and 2 C (the mean of 2 such atoms, at 292.87 eV in r²SCAN)", "eV": {"r²SCAN": 0.16, "HSE06": 0.26, "PBEsol": 0.04}, "initial-state_part_in_r²SCAN_eV": 1.46, "final-state_part_in_r²SCAN_eV": -1.3}], "in_r²SCAN": {"bader_charge_without_and_with_the_hole_e": [0.74, -0.34], "species'_gain_of_bader_electrons_with_the_hole": 0.15, "range_of_the_like_atoms'_initial-state_shifts_from_this_one_eV": [0.0, 0.07], "correction_for_the_hole's_images_already_included_eV": 2.84}}, {"line": "O 1s", "atom": "O3", "which_is": "O in Hacac, bonded to H and C", "atoms_like_it_with_itself": 1, "bond_lengths_ang": {"H": [1.02], "C": [1.31]}, "hydrogen_bonds": ["accepted from O, 2.04 Å from the H", "donated to O, 2.27 Å from the H", "donated to O, 1.54 Å from the H"], "height_over_the_clean_face's_outermost_heavy_atom_ang": 1.2, "binding_energy_eV": {"r²SCAN": 539.04, "HSE06": 539.06, "PBEsol": 538.98}, "shifts": [{"from": "the substrate's own line", "eV": {"r²SCAN": 3.39, "HSE06": 3.3, "PBEsol": 3.29}, "initial-state_part_in_r²SCAN_eV": 1.59, "final-state_part_in_r²SCAN_eV": 1.8}, {"from": "free Hacac's O bonded to H and C", "eV": {"r²SCAN": 0.35, "HSE06": 0.4, "PBEsol": 0.26}, "initial-state_part_in_r²SCAN_eV": 1.63, "final-state_part_in_r²SCAN_eV": -1.28}], "in_r²SCAN": {"bader_charge_without_and_with_the_hole_e": [-1.23, -0.74], "species'_gain_of_bader_electrons_with_the_hole": 0.11, "correction_for_the_hole's_images_already_included_eV": 2.82}}, {"line": "C 1s", "atom": "C4", "which_is": "C in Hacac, bonded to 3 H and C", "atoms_like_it_with_itself": 1, "bond_lengths_ang": {"H": [1.09, 1.09, 1.09], "C": [1.49]}, "height_over_the_clean_face's_outermost_heavy_atom_ang": 1.6, "binding_energy_eV": {"r²SCAN": 290.45, "HSE06": 290.53, "PBEsol": 290.37}, "shifts": [{"from": "free Hacac's C bonded to 3 H and C (the one at 290.88 eV in r²SCAN, 1.50 Å from its heavy neighbour)", "eV": {"r²SCAN": -0.43, "HSE06": -0.41, "PBEsol": -0.51}, "initial-state_part_in_r²SCAN_eV": 0.77, "final-state_part_in_r²SCAN_eV": -1.2}], "in_r²SCAN": {"bader_charge_without_and_with_the_hole_e": [0.03, -1.13], "species'_gain_of_bader_electrons_with_the_hole": 0.09, "correction_for_the_hole's_images_already_included_eV": 2.86}}, {"line": "C 1s", "atom": "C5", "which_is": "C in Hacac, bonded to 3 H and C", "atoms_like_it_with_itself": 1, "bond_lengths_ang": {"H": [1.09, 1.09, 1.09], "C": [1.48]}, "height_over_the_clean_face's_outermost_heavy_atom_ang": 2.7, "binding_energy_eV": {"r²SCAN": 291.18, "HSE06": 291.25, "PBEsol": 291.09}, "shifts": [{"from": "free Hacac's C bonded to 3 H and C (the one at 291.21 eV in r²SCAN, 1.49 Å from its heavy neighbour)", "eV": {"r²SCAN": -0.03, "HSE06": 0.01, "PBEsol": -0.11}, "initial-state_part_in_r²SCAN_eV": 0.97, "final-state_part_in_r²SCAN_eV": -1.0}], "in_r²SCAN": {"bader_charge_without_and_with_the_hole_e": [0.07, -1.1], "species'_gain_of_bader_electrons_with_the_hole": 0.08, "correction_for_the_hole's_images_already_included_eV": 3.04}}, {"line": "C 1s", "atom": "C6", "which_is": "C in Hacac, bonded to H and 2 C", "atoms_like_it_with_itself": 1, "bond_lengths_ang": {"H": [1.08], "C": [1.38, 1.41]}, "height_over_the_clean_face's_outermost_heavy_atom_ang": 2.1, "binding_energy_eV": {"r²SCAN": 290.33, "HSE06": 290.4, "PBEsol": 290.35}, "shifts": [{"from": "free Hacac's C bonded to H and 2 C", "eV": {"r²SCAN": 0.19, "HSE06": 0.24, "PBEsol": 0.11}, "initial-state_part_in_r²SCAN_eV": 1.35, "final-state_part_in_r²SCAN_eV": -1.16}], "in_r²SCAN": {"bader_charge_without_and_with_the_hole_e": [0.13, -1.25], "species'_gain_of_bader_electrons_with_the_hole": 0.11, "correction_for_the_hole's_images_already_included_eV": 2.91}}, {"line": "Ti 2p3/2", "atom": "Ti7", "which_is": "surface Ti bonded to 5 O, and to O of the species", "atoms_like_it_with_itself": 1, "bond_lengths_ang": {"O": [1.81, 1.89, 1.9, 1.96, 1.99], "species O": [2.22]}, "height_over_the_clean_face's_outermost_heavy_atom_ang": -1.6, "doubt": "Its energy was slow to settle, probably as electrons drifted into a level that the hole pulls down. So every functional's value may include some or all of that transfer, and a measured line may be split, or lie higher. ", "binding_energy_eV": {"r²SCAN": 463.52, "HSE06": 463.84, "PBEsol": 463.09}, "shifts": [{"from": "the substrate's own line", "eV": {"r²SCAN": 0.02, "HSE06": 0.0, "PBEsol": 0.05}, "initial-state_part_in_r²SCAN_eV": -0.09, "final-state_part_in_r²SCAN_eV": 0.11}], "in_r²SCAN": {"bader_charge_without_and_with_the_hole_e": [2.34, 2.13], "correction_for_the_hole's_images_already_included_eV": 2.43}}], "agreement_of_the_functionals": {"shifts_whose_sign_they_agree_on": 6, "shifts_whose_sign_they_disagree_on": 0, "other_shifts_within_0.1_eV_of_zero_in_one_or_more": 3, "their_mean_span": "0.12 eV, or 16% of the shifts' mean size"}, "clean_face's_top_atoms'_binding_energies_in_r²SCAN_eV": ["O bonded to H and Ti, 0.1 Å deep: 536.17", "O bonded to H and Ti, 0.1 Å deep: 536.97", "Ti bonded to 5 O, 1.7 Å deep: 463.21", "O bonded to 2 Ti, 0.9 Å deep: 535.73", "O bonded to 3 Ti, 1.9 Å deep: 535.79", "O bonded to 3 Ti, 3.5 Å deep: 535.63"], "structure": {"about": "In Å, with z along the outward normal. The atoms with lines are numbered, and the rest of the species and the slab's nearest atoms follow.", "cell_ang": [[11.325, 0.0, 0.0], [0.0, 11.325, 0.0], [0.0, 0.0, 25.0]], "atoms": ["O1 0.00 0.00 0.00", "C2 -0.75 -0.61 0.83", "O3 -0.96 2.18 0.67", "C4 -0.64 -2.08 1.04", "C5 -2.78 2.35 2.15", "C6 -1.70 0.14 1.56", "Ti7 0.71 -0.20 -2.09", "C -1.79 1.52 1.44", "H -1.06 -2.37 2.00", "H 0.40 -2.40 0.95", "H -1.21 -2.59 0.26", "H -2.37 -0.37 2.24", "H -3.39 2.87 1.40", "H -3.41 1.76 2.80", "H -2.27 3.13 2.73", "H -0.39 1.48 0.21", "O 0.83 -1.93 -1.58", "O 0.86 1.64 -1.68", "O -1.13 -0.17 -2.57", "O 2.62 -0.18 -2.55", "O 0.75 -0.19 -4.08", "H 0.06 3.88 0.15", "O -3.41 4.26 -0.70", "O -3.02 -1.83 -1.46", "H -4.38 4.32 -0.56", "O -2.93 -4.51 -0.55", "O 1.00 -4.58 -0.61", "O 0.69 4.23 -0.49", "O -2.96 1.48 -1.45", "O -1.11 -3.80 -2.51", "Ti -1.10 -0.17 -4.53", "Ti -3.00 -3.54 -2.03", "Ti 2.60 -0.17 -4.51", "Ti 0.81 3.31 -2.10", "Ti 0.80 -3.62 -2.10", "O -1.14 3.51 -2.49", "H 0.85 -5.56 -0.47", "H -3.01 -5.50 -0.51", "Ti -3.00 3.14 -2.12"]}, "run_times": ["the ground state of a slab in VASP, in PBEsol and then r²SCAN, with its answer to a field (141 atoms): 1,115 s on 16 vCPUs (AMD EPYC).", "the ground state of a slab in VASP, in PBEsol and then r²SCAN and then HSE06 (141 atoms): 3,678 s on 16 vCPUs (Intel Xeon).", "a core hole of a slab in VASP, in PBEsol and then r²SCAN, 7 runs (141 atoms): 865 to 1,189 s each on 16 vCPUs (AMD EPYC, Intel Xeon).", "a core hole of a slab in VASP, in PBEsol and then r²SCAN and then HSE06, 7 runs (141 atoms): 1,892 to 3,365 s each on 16 vCPUs (AMD EPYC, Intel Xeon)."]}